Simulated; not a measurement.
{"reaction": "[TaO(OH)₃(H₂O)₂] + C₄H₆O₅ ⇌ [Ta(C₄H₄O₅)(OH)₃(H₂O)] + 2 H₂O", "what": "Exchange of hydroxide, oxide or water for C₄H₆O₅, to give Ta(V) with 1 × L-malate, at a net charge of 0", "ligand": {"name": "L-malate", "as_a_neutral_molecule": "C₄H₆O₅", "SMILES_without_its_movable_protons,_and_with_its_donors_numbered": "[O-:1][C@@H](CC([O-:4])=[O:5])C([O-:2])=[O:3]"}, "about": "An equilibrium in water at 25 °C and infinite dilution, of the sort that decides what wet etches, cleans and polishes dissolve and keep in solution. A complex here has one central atom, and is given in its lowest form found, with whatever number of bound waters that has. Ions and ligands are crossed to fill series, so many of these species would really precipitate, polymerise or react further, or form too slowly to be seen, and none of that is considered.", "series": ["Exchange of hydroxide, oxide or water for C₄H₆O₅, to give M(V) with 1 × L-malate, at a net charge of 0", "Exchange of hydroxide, oxide or water for L, with a charge of 0, to give Ta(V) with 1 × L, at a net charge of 0", "Exchange of hydroxide, oxide or water for C₄H₆O₅, to give Ta(V) with n × L-malate, at a net charge of 0", "Exchange of hydroxide, oxide or water for C₄H₆O₅, to give Ta(V) with 1 × L-malate, at a net charge of q"], "method": {"solvent": "There are two models of the water, both inside a continuum. The fuller one gives each solute 12 explicit outer waters, beyond any that are bound to its centre. The other has no outer waters. The continuum has no hydrogen bonds, and hydrates small or highly charged ions too weakly, so without outer waters a reaction that neutralises charge is often too favourable by many powers of ten.", "structures": "The learned potential OrbMol-v2, with a cheap continuum and corrections from DFT, searched the number of bound waters, the donors, the protons' places, the shape and the conformation. The lowest forms were then relaxed in B3LYP-D4 by PySCF, in C-PCM water with SMD's radii, with def2-SVP on H to F, def2-TZVP on heavier atoms (less the main groups' f functions), and diffuse functions on N, chalcogens and halogens. They were ranked by their free energy in ωB97M-V, the main method, less 8 kJ/mol for each bound water, which is our estimate of its gain from outer waters. The lowest was given outer waters, as were any close second and any likely form with one or two more bound waters, which may last only among outer ones. The lowest of those was then taken, by that method and the potential's vibrations, or by DFT's own where those were in doubt. It's used in every method. The model with no outer waters uses the form from which that cluster was begun, which needn't be its own lowest. Except under its clusters, a species is described below as it is with no outer waters.", "outer_waters": "The learned potential searched about 250 arrangements of the outer waters on that form, and B3LYP-D4 relaxed the whole of the likeliest cluster in which the solute keeps its protons and ligands. Its vibrations are from one-sided differences of DFT's forces, less the potential's estimate of their anharmonic error. A solute X has the chemical potential of X(H₂O)₁₂, less that of (H₂O)₁₂ at a twelfth of the liquid's concentration. One minimum so stands for the liquid's many arrangements. Bound waters may come off as it relaxes, which leaves more than 12 outer ones, and those further ones are subtracted at water's own chemical potential. The solute's conformation isn't searched again among the waters, so it may keep an inner hydrogen bond that they would really open. A free ligand, or an ion with only water's ligands, usually has the mean of two or three independent searches. Any CCSD(T) value with outer waters is ωB97M-V's, plus what CCSD(T) changes in the reaction without them, in which each proton is for this counted as H₃O⁺ less H₂O. There is none if a species has another form among the waters.", "free_energies": "All methods share the terms for nuclear motion: a rigid rotor with B3LYP-D4's unscaled harmonic vibrations, from differences of its forces, with Grimme's free-rotor entropy for modes under about 100 cm⁻¹. Small imaginary wavenumbers, which waters' nearly free turns often give, count as real. The terms include the spin's multiplicity and the symmetry number, which for a complex and its clusters is that of its donors on the nearest ideal polyhedron, halved if it's chiral and its ligand isn't. A linear complex has the whole molecule's, if that is larger. Other forms, conformers and orbital degeneracy aren't counted. Solutes are at 1 mol/L, and water is the pure liquid.", "stand_ins": "So it searched again, with a closed-shell element standing in for the centre, for the outer waters of [TaO(OH)₃(H₂O)₂], and for the outer waters of [Ta(C₄H₄O₅)(OH)₃(H₂O)]. DFT relaxed both results with the real element, and the second was taken if it was clearly lower or a new form.", "energies": "Final energies are single points by PySCF, in the def2-TZVPD basis with density fitting, in SMD's continuum of water at 25 °C, with SMD18's radii for Br and I and at least 2 Å for each metal. Elements past Kr have def2's scalar-relativistic core potentials, and there is no other relativity, no spin–orbit coupling and no counterpoise correction. The second continuum is C-PCM, with 1.2 times the van der Waals radii (1.32 Å for H, and at least 2.4 Å for metals) and no surface tensions. The values in a vacuum are on the same structures. There most ions with two or more negative charges don't bind their last electrons, which only the basis holds in. CCSD(T) is a composite estimate of its basis limit in a vacuum, with ωB97M-V's solvation energy added: Hartree–Fock in quadruple zeta, MP2's correlation extrapolated from triple and quadruple zeta (both by PySCF), and Psi4's DLPNO-CCSD(T) less its local MP2 in triple zeta, with its normal cut-offs, but for a tight one on pairs and looser ones on triples. The bases are jun-cc-pV(n+d)Z for H, B to F and Al to Cl, cc-pwCVnZ for the d block, and aug-cc-pwCVnZ less its highest diffuse shell for the heavier p block, with core potentials from Cu on. The d block's outer cores and the heavier p block's d shells are correlated, and other cores are frozen. On 14 small reactions of ours, the local approximation was 0.014 eV (0.6% of their mean size) from canonical CCSD(T) on average, and at most 0.04 eV (3%), and bound every complex a little too weakly. The local approximation can err more for a metal's oxo ions than for other species. On seven such reactions it was within 0.04 eV of canonical CCSD(T) for four, and off by 1.0, 2.2 and 2.3 powers of ten for the rest, the last being for HMnO₄'s pKa with no outer waters, which it puts at −2.0 against the canonical −4.3 (about 50% off).", "water": "With outer waters, a water molecule's chemical potential is the step from (H₂O)₁₂ to (H₂O)₁₃, by the means of about 16 searches of each. Without them, it's that of one molecule in the continuum, at 55.34 mol/L.", "properties": "Charges, spins and Wiberg's bond orders are of ωB97M-V's orbitals in SMD, in intrinsic atomic orbitals that are built on the free atoms' Hartree–Fock orbitals. The frontier levels are that calculation's too, where the lowest empty one is often a diffuse state, and the dipole is about the centre of mass.", "tests": "Of 464 species that were searched again with twice the starts, 13 came out over 14 kJ/mol lower with outer waters, which is 2.5 powers of ten in a constant, and 13 as much higher. The largest fall was 25 kJ/mol. Of 925 searches of outer waters on ions that had several, 1 ended over 25 kJ/mol above their middle one, or the lower of two. Such a stray is left out, but wouldn't be noticed in a complex with a ligand, which nearly always has only one. In 189 reactions with no outer waters, ωB97M-V/def2-QZVPPD was 2.9 kJ/mol from the main method on average (4.2% of their free energies' mean size). In 189 reactions with no outer waters, ωB97M-V by Psi4 was 0.9 kJ/mol from the main method on average (1.3% of their free energies' mean size).", "runs": "The runs below include those on rival forms, whose warnings needn't apply to the forms that are used."}, "results": [{"model": "with 12 outer waters", "equation": "[TaO(OH)₃(H₂O)₂] + C₄H₆O₅ ⇌ [Ta(C₄H₄O₅)(OH)₃(H₂O)] + 2 H₂O", "known_error": "We found too few measured constants of this sort to check it. As a rough guide, this is the check of our binding constants. Against 553 binding constants that were measured, or follow from measured constants, ωB97M-V's values with 12 outer waters were 2.5 powers of ten off on average (50% of their mean size), with a mean error of +1.8.", "scatter": "Independent searches of one solute's outer waters scatter by about 6 kJ/mol, which here is a standard deviation of about 1.4 in the value.", "log₁₀ K of exchange": {"ωB97M-V": 5.3, "PBE0-D3(BJ)": 7.7, "r²SCAN-D4": 5.1}}, {"model": "with no outer waters", "equation": "[TaO(OH)₃(H₂O)₂] + C₄H₆O₅ ⇌ [Ta(C₄H₄O₅)(OH)₃(H₂O)] + 2 H₂O", "known_error": "We found too few measured constants of this sort to check it. As a rough guide, this is the check of our binding constants. Against 553 binding constants that were measured, or follow from measured constants, ωB97M-V's values with no outer waters were 9.3 powers of ten off on average (185% of their mean size), with a mean error of +9.3.", "log₁₀ K of exchange": {"ωB97M-V": 10.8, "PBE0-D3(BJ)": 11.4, "r²SCAN-D4": 11.0, "LC-ωPBE-D3(BJ)": 11.9}, "in_another_continuum": {"ωB97M-V in C-PCM": 12.5}}], "free_energy's_parts_kJ_per_mol": {"ωB97M-V energy in a vacuum": -142.2, "ωB97M-V SMD solvation": 89.0, "B3LYP-D4 nuclear motion, with spin and symmetry": -8.6, "total with no outer waters": -61.8, "ωB97M-V change to the model with outer waters": 31.8, "total with 12 outer waters": -30.0}, "species": [{"species": "[TaO(OH)₃(H₂O)₂]", "spin": "singlet", "coordination_number": 6, "shape": "distorted octahedral", "opposite_each_other": ["H₂O and O", "H₂O and OH", "OH and OH"], "bonds_to_the_centre": [{"donor": "O", "B3LYP-D4_lengths_Å": [1.771], "ωB97M-V_bond_orders": [1.7]}, {"donor": "OH", "B3LYP-D4_lengths_Å": [1.96, 1.98, 1.981], "ωB97M-V_bond_orders": [0.83, 0.78, 0.77]}, {"donor": "H₂O", "B3LYP-D4_lengths_Å": [2.268, 2.445], "ωB97M-V_bond_orders": [0.3, 0.19]}], "ωB97M-V_charges_e": {"Ta": 1.89, "OH, on average": -0.46, "H₂O, on average": 0.16, "O": -0.81}, "most_positive_proton": {"on": "O", "ωB97M-V_charge_e": 0.441, "B3LYP-D4_bond_length_Å": 0.971}, "ωB97M-V_levels_eV": {"highest filled": -10.552, "lowest empty": 0.612}, "ωB97M-V_dipole_D": 18.75, "ωB97M-V_SMD_solvation_energy_kJ_per_mol": -246.6, "CCSD_T1_diagnostic": 0.0189, "B3LYP-D4_zero_point_energy_kJ_per_mol": 237.2, "symmetry_number": 1, "searched": {"relaxations by the learned potential": 264, "constitutions ranked by DFT": 14, "forms that DFT began to relax": 7}, "other_forms": [{"form": "[Ta(OH)₅(H₂O)]", "spin": "singlet", "shape": "octahedral", "donors": {"OH": 5, "H₂O": 1}, "free_energy_above_it_with_no_outer_waters_kJ_per_mol": {"ωB97M-V": -6.3, "PBE0-D3(BJ)": -4.6, "r²SCAN-D4": -7.1, "LC-ωPBE-D3(BJ)": -8.1}}, {"form": "[Ta(OH)₅]", "spin": "singlet", "shape": "trigonal bipyramidal", "donors": {"OH": 5}, "free_energy_above_it_with_no_outer_waters_kJ_per_mol": {"ωB97M-V": 4.1, "PBE0-D3(BJ)": -0.4, "r²SCAN-D4": 3.8, "LC-ωPBE-D3(BJ)": -0.5}}], "forms_compared_with_outer_waters": {"about": "Each is from its own search, and as DFT left it. Their free energies are by ωB97M-V and the learned potential's vibrations, and are unsure by about 10 kJ/mol. ", "forms": [{"form": "[TaO(OH)₃(H₂O)₂]", "spin": "singlet", "shape": "octahedral", "donors": {"OH": 3, "H₂O": 2, "O": 1}, "free_energy_kJ_per_mol": 0}, {"form": "[Ta(OH)₅(H₂O)]", "spin": "singlet", "shape": "octahedral", "donors": {"OH": 5, "H₂O": 1}, "free_energy_kJ_per_mol": 1}]}, "its_clusters_with_outer_waters": [{"hydrogen_bonds_given_to_the_outer_waters": 6, "hydrogen_bonds_taken_from_them": 4, "ωB97M-V_charge_on_them_e": 0.1, "B3LYP-D4_bonds_to_the_centre_Å": {"O": [1.796], "OH": [1.96, 1.962, 2.007], "H₂O": [2.196, 2.381]}, "ωB97M-V_chemical_potential_less_that_with_no_outer_waters_kJ_per_mol": -24.8}, {"hydrogen_bonds_given_to_the_outer_waters": 7, "hydrogen_bonds_taken_from_them": 6, "ωB97M-V_charge_on_them_e": 0.1, "B3LYP-D4_bonds_to_the_centre_Å": {"O": [1.787], "OH": [1.928, 1.988, 2.009], "H₂O": [2.242, 2.423]}, "ωB97M-V_chemical_potential_less_that_with_no_outer_waters_kJ_per_mol": -14.5}]}, {"species": "C₄H₆O₅", "spin": "singlet", "the_ligands'_movable_protons_are_on": {"alcohol O": 1, "carboxyl O (like atom 4)": 1, "carboxyl O (like atom 2)": 1}, "most_positive_proton": {"on": "O", "ωB97M-V_charge_e": 0.433, "B3LYP-D4_bond_length_Å": 0.977}, "ωB97M-V_most_negative_donor's_charge_e": -0.63, "ωB97M-V_levels_eV": {"highest filled": -10.602, "lowest empty": 0.84}, "ωB97M-V_dipole_D": 5.03, "ωB97M-V_SMD_solvation_energy_kJ_per_mol": -75.2, "CCSD_T1_diagnostic": 0.0148, "B3LYP-D4_zero_point_energy_kJ_per_mol": 286.2, "symmetry_number": 1, "searched": {"relaxations by the learned potential": 220, "constitutions ranked by DFT": 2, "forms that DFT began to relax": 5}, "its_clusters_with_outer_waters": [{"hydrogen_bonds_given_to_the_outer_waters": 3, "hydrogen_bonds_taken_from_them": 4, "ωB97M-V_charge_on_them_e": 0.13, "ωB97M-V_chemical_potential_less_that_with_no_outer_waters_kJ_per_mol": -12.7}, {"hydrogen_bonds_given_to_the_outer_waters": 2, "hydrogen_bonds_taken_from_them": 4, "ωB97M-V_charge_on_them_e": 0.09, "ωB97M-V_chemical_potential_less_that_with_no_outer_waters_kJ_per_mol": -6.0}, {"hydrogen_bonds_given_to_the_outer_waters": 3, "hydrogen_bonds_taken_from_them": 6, "ωB97M-V_charge_on_them_e": 0.03, "ωB97M-V_chemical_potential_less_that_with_no_outer_waters_kJ_per_mol": -4.9}]}, {"species": "[Ta(C₄H₄O₅)(OH)₃(H₂O)]", "spin": "singlet", "coordination_number": 6, "shape": "distorted octahedral", "opposite_each_other": ["H₂O and OH", "OH and alcohol O of C₄H₄O₅", "OH and carboxyl O (like atom 2) of C₄H₄O₅"], "bonds_to_the_centre": [{"donor": "alcohol O of C₄H₄O₅", "B3LYP-D4_lengths_Å": [1.953], "ωB97M-V_bond_orders": [0.83]}, {"donor": "carboxyl O (like atom 2) of C₄H₄O₅", "B3LYP-D4_lengths_Å": [2.121], "ωB97M-V_bond_orders": [0.48]}, {"donor": "OH", "B3LYP-D4_lengths_Å": [1.914, 1.922, 1.934], "ωB97M-V_bond_orders": [0.97, 0.94, 0.9]}, {"donor": "H₂O", "B3LYP-D4_lengths_Å": [2.292], "ωB97M-V_bond_orders": [0.28]}], "ωB97M-V_charges_e": {"Ta": 1.99, "C₄H₄O₅": -1.04, "OH, on average": -0.38, "H₂O": 0.18}, "the_ligands'_movable_protons_are_on": {"carboxyl O (like atom 4)": 1}, "most_positive_proton": {"on": "O", "ωB97M-V_charge_e": 0.443, "B3LYP-D4_bond_length_Å": 0.972}, "ωB97M-V_levels_eV": {"highest filled": -10.113, "lowest empty": 0.661}, "ωB97M-V_dipole_D": 10.92, "ωB97M-V_SMD_solvation_energy_kJ_per_mol": -171.3, "CCSD_T1_diagnostic": 0.0178, "B3LYP-D4_zero_point_energy_kJ_per_mol": 395.6, "symmetry_number": 1, "searched": {"relaxations by the learned potential": 264, "constitutions ranked by DFT": 32, "forms that DFT began to relax": 9}, "other_forms": [{"form": "[Ta(C₄H₄O₅)(OH)₃]", "spin": "singlet", "shape": "octahedral", "donors": {"alcohol O of C₄H₄O₅": 1, "carboxyl O (like atom 4) of C₄H₄O₅": 1, "carboxyl O (like atom 2) of C₄H₄O₅": 1, "OH": 3}, "the_ligands'_movable_protons_are_on": {"carboxyl O (like atom 4)": 1}, "free_energy_above_it_with_no_outer_waters_kJ_per_mol": {"ωB97M-V": -1.2, "PBE0-D3(BJ)": -2.2, "r²SCAN-D4": -0.1, "LC-ωPBE-D3(BJ)": -4.3}}], "B3LYP-D4_harmonic_wavenumbers_cm⁻¹": "30 53 84 87 97 122 143 148 166 169 178 202 220 232 241 262 270 287 306 318 360 404 410 491 492 515 518 559 580 605 625 626 634 650 684 695 764 828 863 913 961 1050 1131 1167 1225 1290 1297 1330 1352 1376 1422 1572 1692 1737 3037 3070 3119 3587 3692 3738 3815 3821 3825", "B3LYP-D4_atoms_Å": "Ta 0.000 0.000 0.000; O 0.097 -0.862 1.750; C -0.729 -1.922 2.160; C -1.368 -1.660 3.520; C -2.290 -0.469 3.576; O -2.663 0.189 2.619; O -2.695 -0.206 4.818; C -1.742 -2.191 1.036; O -1.503 -1.497 -0.039; O -2.654 -3.005 1.149; H -0.129 -2.845 2.257; H -0.583 -1.528 4.280; H -1.949 -2.542 3.834; O -1.195 1.401 0.522; O 1.311 -1.792 -0.567; O -0.309 0.050 -1.909; O 1.649 0.983 0.101; H -3.305 0.556 4.813; H -1.750 1.213 1.308; H 1.835 -1.722 -1.383; H 1.912 -2.131 0.118; H -0.788 -0.590 -2.455; H 2.571 0.696 0.033", "forms_compared_with_outer_waters": {"about": "Each is from its own search, and as DFT left it. Their free energies are by ωB97M-V and the learned potential's vibrations, and are unsure by about 10 kJ/mol. ", "forms": [{"form": "[Ta(C₄H₄O₅)(OH)₃(H₂O)]", "spin": "singlet", "shape": "octahedral", "donors": {"alcohol O of C₄H₄O₅": 1, "carboxyl O (like atom 2) of C₄H₄O₅": 1, "OH": 3, "H₂O": 1}, "the_ligands'_movable_protons_are_on": {"carboxyl O (like atom 4)": 1}, "free_energy_kJ_per_mol": 0}, {"form": "[Ta(C₄H₄O₅)(OH)₃]", "spin": "singlet", "shape": "octahedral", "donors": {"alcohol O of C₄H₄O₅": 1, "carboxyl O (like atom 4) of C₄H₄O₅": 1, "carboxyl O (like atom 2) of C₄H₄O₅": 1, "OH": 3}, "the_ligands'_movable_protons_are_on": {"carboxyl O (like atom 4)": 1}, "free_energy_kJ_per_mol": 12}]}, "its_clusters_with_outer_waters": [{"hydrogen_bonds_given_to_the_outer_waters": 4, "hydrogen_bonds_taken_from_them": 4, "ωB97M-V_charge_on_them_e": 0.18, "B3LYP-D4_bonds_to_the_centre_Å": {"alcohol O of C₄H₄O₅": [1.965], "carboxyl O (like atom 2) of C₄H₄O₅": [2.166], "OH": [1.866, 1.946, 1.955], "H₂O": [2.208]}, "ωB97M-V_chemical_potential_less_that_with_no_outer_waters_kJ_per_mol": -13.8}], "the_first_cluster's_B3LYP-D4_atoms_Å": "Ta 0.000 0.000 0.000; O -0.278 -0.387 1.906; C -1.243 -1.280 2.416; C -2.080 -0.610 3.505; C -2.713 0.679 3.031; O -3.194 0.809 1.906; O -2.709 1.642 3.923; C -2.059 -1.816 1.229; O -1.616 -1.440 0.076; O -3.021 -2.573 1.398; H -0.741 -2.156 2.864; H -1.457 -0.415 4.387; H -2.890 -1.291 3.814; O -1.320 1.441 -0.068; O 1.289 -1.789 0.109; O -0.023 -0.385 -1.907; O 1.509 1.092 0.110; H -3.106 2.508 3.548; H -2.090 1.363 0.534; H 1.960 -1.846 -0.624; H 1.839 -1.851 0.953; H -0.425 -1.149 -2.347; H 2.243 1.561 -0.407; O 2.046 4.721 -0.977; H 2.354 5.261 -0.234; H 1.124 4.458 -0.739; O 2.934 -1.841 2.173; H 2.642 -1.096 2.750; H 3.707 -1.500 1.668; O -3.578 3.889 2.976; H -2.767 4.362 2.644; H -3.958 4.469 3.653; O 2.419 0.379 -3.114; H 2.742 1.130 -2.568; H 1.510 0.209 -2.786; O 1.759 0.188 3.659; H 2.115 1.068 3.464; H 0.980 0.093 3.062; O 5.594 1.698 0.005; H 5.674 2.114 0.877; H 5.386 0.750 0.191; O 4.918 -0.954 0.402; H 5.714 -1.506 0.422; H 4.414 -1.249 -0.398; O 3.285 2.319 -1.291; H 4.155 2.221 -0.827; H 2.968 3.250 -1.182; O -1.342 5.109 2.050; H -0.599 4.964 2.656; H -1.049 4.723 1.188; O 3.302 -1.719 -1.678; H 3.065 -0.972 -2.295; H 3.538 -2.474 -2.237; O -4.349 -3.393 -0.895; H -3.852 -3.088 -0.100; H -3.809 -3.100 -1.644; O -0.572 4.026 -0.364; H -0.828 3.068 -0.289; H -1.143 4.386 -1.060"}], "run_times": ["a search by a learned potential (OrbMol-v2, with a cheap continuum), with single points by B3LYP-D4 in C-PCM water in PySCF, 2 runs (3 to 14 atoms): 18 to 81 s each on 8 vCPUs (AMD EPYC, Intel Xeon).", "relaxation of the likeliest forms by B3LYP-D4 in C-PCM water, in PySCF, 2 runs (14 to 15 atoms): 253 to 387 s each on 8 vCPUs (AMD EPYC).", "a search by a learned potential (OrbMol-v2, with a cheap continuum), with single points and forces by B3LYP-D4 in C-PCM water in PySCF (20 atoms): 181 s on 8 vCPUs (AMD EPYC).", "relaxation of the likeliest forms by B3LYP-D4 in C-PCM water, in PySCF, 2 runs (3 to 11 atoms): 17 to 43 s each on 4 vCPUs (AMD EPYC, Intel Xeon).", "vibrations by B3LYP-D4 in C-PCM water, in PySCF, 2 runs (3 to 11 atoms): 5 to 230 s each on 4 vCPUs (AMD EPYC, Intel Xeon).", "def2-TZVPD single points in PySCF, in four functionals in SMD water, and in ωB97M-V also in C-PCM and a vacuum, 11 runs (3 to 20 atoms): 11 to 745 s each on 4 vCPUs (AMD EPYC, Intel Xeon).", "vibrations by B3LYP-D4 in C-PCM water, in PySCF, 5 runs (14 to 23 atoms): 137 to 803 s each on 16 vCPUs (AMD EPYC).", "a search for forms with more bound waters by a learned potential (OrbMol-v2, with a cheap continuum), with single points by B3LYP-D4 in C-PCM water in PySCF, 2 runs (17 to 26 atoms): 41 to 67 s each on 8 vCPUs (AMD EPYC).", "a search of outer waters by a learned potential (OrbMol-v2, with a cheap continuum), 9 runs (50 to 59 atoms): 556 to 1,584 s each on 32 vCPUs (AMD EPYC, Intel Xeon).", "relaxation with outer waters by B3LYP-D4 in C-PCM water, in PySCF, 13 runs (50 to 56 atoms): 409 to 1,349 s each on 16 vCPUs (AMD EPYC, Intel Xeon).", "a search of outer waters by a learned potential (OrbMol-v2, with a cheap continuum), with a closed-shell stand-in for the centre, 6 runs (50 to 59 atoms): 758 to 1,924 s each on 32 vCPUs (AMD EPYC, Intel Xeon).", "def2-TZVPD single points in PySCF, in three functionals in SMD water, 7 runs (50 to 51 atoms): 850 to 1,145 s each on 16 vCPUs (AMD EPYC, Intel Xeon).", "vibrations with outer waters by B3LYP-D4 in C-PCM water, in PySCF, 13 runs (50 to 59 atoms): 1,261 to 2,523 s each on 32 vCPUs (AMD EPYC, Intel Xeon).", "a search by a learned potential (OrbMol-v2, with a cheap continuum), with single points by B3LYP-D4 in C-PCM water in PySCF (15 atoms): 135 s on 16 vCPUs (AMD EPYC).", "a search by a learned potential (OrbMol-v2, with a cheap continuum), with single points and forces by B3LYP-D4 in C-PCM water in PySCF (29 atoms): 1,035 s on 16 vCPUs (AMD EPYC).", "relaxation of the likeliest forms by B3LYP-D4 in C-PCM water, in PySCF (26 atoms): 678 s on 16 vCPUs (AMD EPYC).", "def2-TZVPD single points in PySCF, in four functionals in SMD water, and in ωB97M-V also in C-PCM and a vacuum, 3 runs (23 to 26 atoms): 562 to 837 s each on 8 vCPUs (AMD EPYC).", "relaxation with outer waters by B3LYP-D4 in C-PCM water, in PySCF, 2 runs (59 atoms): 676 to 1,594 s each on 32 vCPUs (AMD EPYC).", "def2-TZVPD single points in PySCF, in three functionals in SMD water, 2 runs (56 to 59 atoms): 973 to 1,170 s each on 32 vCPUs (AMD EPYC)."]}